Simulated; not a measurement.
{"formula": "CsF", "space_group": "Fm-3m", "property": "the gap in a hybrid whose share of exact exchange follows the crystal's screening", "method": {"name": "a dielectric-dependent hybrid, starting from the crystal as relaxed in r²SCAN", "program": "dft", "run_in": "DD-r²SCANH with spin–orbit coupling", "in_general": "DD-r²SCANH is r²SCAN with a share 1/ε∞ of exact exchange at every range. Elements beyond Ni bring spin–orbit coupling, except beside some lanthanides. Zero-point motion, narrowing wide gaps by up to 1 eV, is omitted. Allowing for both, over 39 solids (Riemelmoser et al., 2026, Nat. Commun. 17, 8323) its mean error was 0.1 eV for gaps under 4.5 eV and 0.4 above. HSE06 rivals it only below 2 eV. The DFT code gives the permittivity and the levels, and our own scripts find the band edges among them.", "caveats": ["This hybrid has no fitted number, but its authors chose r²SCAN as its base by agreement with measured band gaps, and this crystal may have been among those compared."]}, "notes": ["The DFT code calculated the crystal as relaxed in r²SCAN, with no atom moved, in the dielectric-dependent hybrid DD-r²SCANH, which here is r²SCAN with 44.0% exact exchange at every range.", "That share is the inverse of the electronic permittivity, which by perturbation theory in r²SCAN is 2.27."], "values": {"band_gap_by_DD-r²SCANH_in_eV": 10.11, "excess_of_the_least_direct_gap_over_the_band_gap_by_DD-r²SCANH_in_eV": 0.22, "electronic_permittivity_by_r²SCAN": 2.27}, "structure": {"cell": {"a": 6.012}, "sites": [["Cs", "4a", 0, 0, 0], ["F", "4b", 0.5, 0.5, 0.5]], "relaxed_in": "r²SCAN", "starting_structure": "a measured one from the Crystallography Open Database"}, "notes_on_the_results": {"notes": ["Band gap in DD-r²SCANH, with spin–orbit coupling: 10.11 eV, indirect, from X to Γ. The least direct gap is 10.33 eV, at X. Without the coupling the band gap is 10.15 eV.", "DD-r²SCANH tends to overestimate gaps over 10 eV. In four solids to which it gives 13 to 23 eV, it lies 0.2 to 1.7 eV above the measured gaps, or 0.2 to 1.5 with zero-point motion allowed for (Riemelmoser et al., 2026, Nat. Commun. 17, 8323)."]}, "run_times": {"this_calculation": ["r²SCAN DFPT permittivity and Born charges with their ground state (2 atoms, 6×6×6 k-mesh): 3 s on 4 vCPUs (Intel Xeon).", "r²SCAN-based global hybrid single point with band energies (2 atoms, 5×5×5 k-mesh, bands at 2 k-points): 15 s on 16 vCPUs (Intel Xeon).", "r²SCAN+SOC single point with band energies (2 atoms, 5×5×5 k-mesh, with a search for the band edges over many further k-points): 5 s on 4 vCPUs (Intel Xeon).", "r²SCAN-based global hybrid+SOC single point with band energies (2 atoms, 5×5×5 k-mesh, bands at 1 k-point): 36 s on 16 vCPUs (Intel Xeon).", "Together these used 14 vCPU-minutes."]}}